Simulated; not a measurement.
{"formula": "CuRhSnS4", "space_group": "Imma", "property": "Bader charges", "method": {"name": "r²SCAN, with Bader's analysis of the density", "program": "our DFT code", "known_error": "In our tests on over 100 crystals, our DFT code's and VASP's mean charges of an element differed by 0.01 e in the median, and by about 0.3 e at most, in perchlorates, where our DFT code's match a calculation with all the electrons."}, "notes": ["Sites are numbered by element in the order of the structure's list, and are given only where an element's atoms differ by 0.05 e or more.", "A Bader charge is not an oxidation state: in a salt it's usually smaller, and in an alloy it also counts how the atoms share the space.", "Our own script averages the atoms' charges, and gives any maximum of the density on a bond between two like atoms of a non-metal or metalloid to those atoms.", "The values leave out spin–orbit coupling.", "The remaining notes are on the crystal's structure and ground state.", "r²SCAN puts Cu's and Ag's filled d levels too high, so such a compound's gap is typically 0.6 to 1.1 eV too narrow, and can close."], "structure": {"cell": {"a": 7.175, "b": 7.209, "c": 10.108}, "sites": [["Cu", "4e", 0, 0.25, 0.6304], ["Rh", "4c", 0.25, 0.25, 0.25], ["Sn", "4a", 0, 0, 0], ["S", "8h", 0, 0.0265, 0.2498], ["S", "8i", 0.2487, 0.25, 0.4864]], "relaxed_in": "r²SCAN", "starting_structure": "a calculated one from the Alexandria database"}, "values": {"mean_charges_e": {"Cu": 0.59, "Rh": 0.64, "Sn": 1.66, "S": -0.72}, "charges_of_unlike_sites_e": {"S1": -0.65, "S2": -0.79}, "mean_basin_volumes_Å3": {"Cu": 14.7, "Rh": 14.1, "Sn": 14.3, "S": 21.9}}, "ground_state": {"method": "r²SCAN", "program": "our DFT code", "energy_above_hull_meV_per_atom": 0, "magnetic_order": "none"}, "run_times": {"this_property": ["Our DFT code, r²SCAN single point with Bader charges (14 atoms, 144 k-points): 30 s on 4 vCPUs (AMD EPYC)."]}}